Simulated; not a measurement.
{"formula": "Ag2HfS3", "space_group": "Cmce", "property": "spin–orbit splittings at the band edges", "method": {"name": "r²SCAN with spin–orbit coupling", "program": "dft", "known_error": "In our tests on 11 semiconductors with no atom heavier than tellurium, r²SCAN's split-off energies were typically 5% under the measured ones (in Carrier and Wei, arXiv:cond-mat/0403409), while its gaps are usually too narrow, and its spin splittings have had only one test against measurement (Sakano et al., arXiv:1205.3005)."}, "notes": ["The bands, and so the gap, were made self-consistent with spin–orbit coupling, with no atom moved.", "The crystal has an inversion, which with time reversal keeps every level twofold, so no band's spins are split.", "Coordinates of k are in the reciprocal axes of the conventional cell.", "The remaining notes are on the crystal's structure and ground state.", "r²SCAN puts Cu's and Ag's filled d levels too high, so such a compound's gap is typically 0.6 to 1.1 eV too narrow, and can close."], "structure": {"cell": {"a": 11.469, "b": 6.66, "c": 12.773}, "sites": [["Ag", "8e", 0.25, 0.1003, 0.25], ["Ag", "8f", 0, 0.0245, 0.1842], ["Hf", "8d", 0.337, 0, 0], ["S", "8f", 0, 0.1137, 0.623], ["S", "16g", 0.174, 0.1727, 0.8962]], "relaxed_in": "r²SCAN", "starting_structure": "a measured one from the Crystallography Open Database"}, "values": {"r²SCAN_gap_without_the_coupling_eV": 1.36, "r²SCAN_gap_with_the_coupling_eV": 1.34, "valence_top_at": "Γ", "conduction_bottom_at": "near k = (1, 0, 0.17)", "valence_spin_splitting_meV": 0, "valence_spin_splitting_coefficient_α_eV_Å": 0, "conduction_spin_splitting_meV": 0, "conduction_spin_splitting_coefficient_α_eV_Å": 0}, "ground_state": {"method": "r²SCAN", "program": "dft", "energy_above_hull_meV_per_atom": 7, "magnetic_order": "none"}, "notes_on_the_results": {"notes": ["Without the coupling, neither edge is a threefold level that lies clear of the other bands, so no split-off energy is given."]}, "run_times": {"this_property": ["r²SCAN+SOC single point with band energies (24 atoms, 24 k-points, with a search for the band edges over many further k-points): 36 s on 16 vCPUs (AMD EPYC)."]}}